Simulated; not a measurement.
{"formula": "Ba4Ti3O10", "space_group": "Fmm2", "property": "large polarons", "method": {"name": "r²SCAN, by Fröhlich's model and Feynman's solution of it, from the band masses, the Born charges and the vibrations at Γ", "program": "dft", "known_error": "In our tests on six simple semiconductors and halides, the electrons' coupling lay within 20% of the value that follows from measurements in five (listed by Devreese, arXiv:cond-mat/0004497) and was half of it in CuCl (whose measured phonon we took from memory), and holes, edges of d or f bands and compounds of Pb, Bi or Po weren't tested."}, "notes": ["Masses are in electron masses, at the polar phonons' energy from each band edge, and α is the Fröhlich coupling. The model leaves out short-range forces, which can trap a carrier whatever its α.", "Here k is in the reciprocal vectors of the cell that is given.", "The remaining notes are on the crystal's structure and ground state.", "The gap in r²SCAN is typically 20 to 30% too narrow, by our tests."], "structure": {"cell": {"a": 5.702, "b": 29.161, "c": 5.723}, "sites": [["Ba", "8c", 0, 0.0677, 0], ["Ba", "8c", 0, 0.2015, 0.0015], ["Ti", "4a", 0, 0, 0.4856], ["Ti", "8c", 0, 0.1374, 0.4878], ["O", "8c", 0, 0.068, 0.5159], ["O", "8c", 0, 0.2036, 0.5151], ["O", "8d", 0.244, 0, 0.2691], ["O", "16e", 0.2446, 0.1369, 0.2669]], "relaxed_in": "r²SCAN", "starting_structure": "a calculated one from the Materials Project"}, "values": {"electron_frohlich_coupling": 3.33, "electron_polaron_binding_meV": 267, "electron_polaron_mass_m_e": 4.4, "hole_frohlich_coupling": null, "hole_polaron_binding_meV": null, "hole_polaron_mass_m_e": null, "mean_longitudinal_polar_phonon_meV": 76}, "ground_state": {"method": "r²SCAN", "program": "dft", "energy_above_hull_meV_per_atom": 3, "magnetic_order": "none"}, "notes_on_the_results": {"notes": ["ε∞ is 4.99 and ε₀ is 36.7, and 1/ε∞ − 1/ε₀, as a mean over directions, is 0.173. The longitudinal polar modes that screen most lie between 61 and 84 meV.", "Electrons, at the zone-boundary point k = (0, 1, 0): the conductivity mass is 1.4, and α uses ⟨√m⟩² = 2.1, over 2 bands. Summed over the polar modes, α is 3.33, and with a mean phonon of 76 meV the length √(ħ/2mω) is 4.9 Å. The polaron is bound by 267 meV, and its mass is 4.4. With the band's anisotropy, the coupling adds to the polaron's mass, to first order, as α = 4.77 would in a round band. The bands' mixing, which is left out, would make the polaron heavier. By direction and band, the masses run from about 0.73 to 98 or more, so one mass stands for them only roughly. So heavy a carrier, with so short a length, may really be a small polaron, which this model doesn't describe.", "Holes, at the zone-boundary point k = (1, 0, 0): the conductivity mass is 4.0, and α uses ⟨√m⟩² = 4.5. Summed over the polar modes, α is 4.96, and with a mean phonon of 76 meV the length √(ħ/2mω) is 3.3 Å. The polaron is bound by 408 meV, and its mass is 17. With the band's anisotropy, the coupling adds to the polaron's mass, to first order, as α = 5.48 would in a round band. By direction and band, the masses run from about 1.4 to 16 or more, so one mass stands for them only roughly. So heavy a carrier, with so short a length, may really be a small polaron, which this model doesn't describe. The conductivity mass and the polaron's mass are unsure, since they depend on how the band is interpolated and averaged between the calculated directions. The band is no ellipsoid, and by a rough estimate its warping could change the polaron's mass by over a fifth. None of these numbers for the holes counts as a value, since in some directions their band turns back short of the energy at which its mass is fitted, so that the fitted masses jump from one direction to the next, and since in r²SCAN another valley at a point near k = (0.49, 0.05, 0.49), or a flat stretch of the band, lies within 0.05 eV of their edge, and the model leaves that out.", "Each band within 0.12 eV of an edge is calculated out to 0.4 Å⁻¹ from it, and interpolated smoothly between the calculated directions. The conductivity mass is from the carriers' mean squared speed in those bands, by Boltzmann's weights. Their kT is set to two fifths of the phonons' energy, so that a parabolic band's current would be carried at that energy.", "For the coupling and the range of masses, a band is taken as a parabola in each direction, which understates α and the polaron's mass where it flattens further out. Where it doesn't reach the phonons' energy, the parabola is fitted where it comes nearest to that, and is rough. In the coupling, a split-off band counts by its Boltzmann factor at 300 K, or is left out if it's over 0.04 eV away and flat in some direction. A polaron's mass is the conductivity mass times the factor that Feynman's whole solution gives for the ellipsoid that best fits its band."]}, "run_times": {"this_property": ["r²SCAN DFPT Γ-point phonons, permittivity and Born charges with their ground state (17 atoms, 60 k-points, 144-point k-mesh for the field's response in a reduced basis): 19 min on 16 vCPUs (Intel Xeon).", "r²SCAN single point with band energies, 2 runs (17 atoms, 40 k-points, bands at 56 k-points): 9 s each on 16 vCPUs (AMD EPYC).", "r²SCAN single point with band energies, 3 runs (17 atoms, 40 k-points): from 15 s (bands at 15 k-points) to 3.1 min (bands at 169 k-points) on 4 vCPUs, summing to 3.8 min.", "Together these used 5.5 vCPU-hours."]}}